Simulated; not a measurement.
{"formula": "SrMo2O5(SeO3)2", "space_group": "P-1", "property": "vacancy", "of": {"defect": "Mo vacancy", "charge": 0}, "method": {"name": "r²SCAN+rVV10 supercell, relaxed in a fixed cell", "program": "dft", "known_error": "In 25 pure metals the vacancy's energy was 0.3 eV from the measured one on average and up to 1.1 eV off, and five vacancies other than O's in compounds with a gap were 0.2 to 1.1 eV too low; no alloy or metallic compound was checked, and of magnetic compounds only two oxides, whose O vacancies were 0.3 and 0.9 eV too high."}, "notes": ["Only the neutral defect was calculated, though in a crystal with a gap a charged one may cost less.", "An element's sites are numbered in the order in which the structure lists them.", "The remaining notes are on the crystal's structure and ground state.", "The gap in r²SCAN+rVV10 is typically 20 to 30% too narrow, by our tests."], "caution": "Some of these results are doubtful; see the notes after them.", "values": {"formation_energy_with_its_atom_put_in_its_element_eV": null, "element_as": null, "change_of_net_moment_muB": null}, "structure": {"cell": {"a": 7.782, "b": 8.14, "c": 8.801, "alpha": 83.16, "beta": 65.33, "gamma": 66.4}, "sites": [["Sr", "2i", 0.0748, 0.2241, 0.4748], ["Mo", "2i", 0.2232, 0.9664, 0.0503], ["Mo", "2i", 0.2301, 0.3736, 0.8031], ["Se", "2i", 0.256, 0.5508, 0.1455], ["Se", "2i", 0.2687, 0.7699, 0.6843], ["O", "2i", 0.0984, 0.5217, 0.0647], ["O", "2i", 0.1063, 0.9027, 0.8713], ["O", "2i", 0.1199, 0.7809, 0.1948], ["O", "2i", 0.14, 0.6293, 0.7153], ["O", "2i", 0.1703, 0.4846, 0.3384], ["O", "2i", 0.1864, 0.8967, 0.5476], ["O", "2i", 0.2335, 0.1691, 0.9248], ["O", "2i", 0.2598, 0.0296, 0.2091], ["O", "2i", 0.2769, 0.2803, 0.6176], ["O", "2i", 0.4506, 0.802, 0.9293], ["O", "2i", 0.4537, 0.3881, 0.7779]], "relaxed_in": "r²SCAN+rVV10", "starting_structure": "a measured one from the Crystallography Open Database"}, "ground_state": {"method": "r²SCAN+rVV10", "program": "dft", "energy_above_hull_meV_per_atom": 0, "magnetic_order": "none"}, "notes_on_the_results": {"notes": ["Those differ slightly, which adds to the error of any difference between the runs, and can by itself fail a check.", "Its energy isn't settled. Of the 54 atoms over 5.0 Å away, it moves 1 by more than the 0.5 Å that is allowed. The largest such move is O's 0.59 Å, so the supercell may be too small for it, or the crystal unstable. In a supercell of 96 atoms that repeats every 10.7 Å, the calculation gave 11.19 eV for the vacancy on Mo1, against bcc Mo (space group Im-3m). The cell's net moment changed by 2.00 μB. A lone vacancy's energy in this crystal may be very different, so nothing here counts as a value. A learned potential (PET-OMat) gave DFT its first guess. 20 further starting structures for DFT had a new bond or two between the vacancy's anions, or one anion moved into the empty site. One of the first kind gave the lowest form."]}, "run_times": {"this_property": ["The learned potential PET-OMat, relaxations of a supercell with a vacancy (95 atoms, 2 defect positions): 6.5 min on 16 vCPUs (AMD EPYC).", "r²SCAN+rVV10 relaxation in a fixed cell, 38 runs (8 k-points): from 53 s (96 atoms, 11 steps) to 9.9 min (95 atoms, spin-polarised, 11 steps) on 16 vCPUs, summing to 1.8 h.", "r²SCAN+rVV10 single point, 57 runs: from 6 s (32 atoms, 36 k-points) to 11 min (95 atoms, 8 k-points, spin-polarised) on 16 vCPUs, summing to 65 min.", "r²SCAN+rVV10 single point, 9 runs (95 atoms, 8 k-points, spin-polarised): 2.7 to 9.8 min each on 16 vCPUs (AMD EPYC), summing to 49 min.", "Together these used 61 vCPU-hours.", "Its runs, timed or not, include those on the perfect crystal, but not any shared ones behind its element's energy."]}}